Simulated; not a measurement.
{"formula": "Cs3AgSe2", "space_group": "R-3c", "property": "band gap", "method": {"name": "HSE06, without phonons or spin–orbit coupling, but for the values that name the coupling", "program": "dft", "known_error": "In our tests on 80 compounds of Cu or Ag, HSE06 missed the measured gap by 0.35 eV on average, and was usually too narrow."}, "structure": {"cell": {"a": 9.68, "c": 19.349}, "sites": [["Cs", "18e", 0.2811, 0, 0.25], ["Ag", "6b", 0, 0, 0], ["Se", "12c", 0, 0, 0.1266]], "relaxed_in": "r²SCAN+rVV10", "starting_structure": "a calculated one, made by putting other elements into a structure from the Materials Project or the Crystallography Open Database and relaxing it with the learned potential PET-OMat"}, "values": {"band_gap_eV": 2.78, "gap_type": "direct", "valence_top_at": "Γ", "conduction_bottom_at": "Γ", "least_direct_gap_eV": 2.78, "band_gap_with_spin_orbit_eV": 2.7}, "ground_state": {"method": "r²SCAN+rVV10", "program": "dft", "energy_above_hull_meV_per_atom": 0, "band_gap_eV": 2.21, "magnetic_order": "none"}, "notes_on_the_results": {"notes": ["The gap with spin–orbit coupling is HSE06's, less the 0.08 eV that the coupling takes from the gap in r²SCAN on this structure."]}, "run_times": {"this_property": ["HSE06 single point with band energies (12 atoms, 3×3×3 k-mesh, bands at 3 k-points): 25 s on 16 vCPUs (AMD EPYC).", "r²SCAN single point, 2 runs (12 atoms): 13 s (80 k-points) and 14 s (3×3×3 k-mesh) on 4 vCPUs (Intel Xeon).", "r²SCAN single point with band energies (12 atoms, 3×3×3 k-mesh, bands at 35 k-points): 16 s on 16 vCPUs (Intel Xeon).", "r²SCAN single point with band energies (12 atoms, 3×3×3 k-mesh, bands at 3 k-points): 21 s on 4 vCPUs (Intel Xeon).", "r²SCAN+SOC single point with band energies (12 atoms, 3×3×3 k-mesh, with a search for the band edges over many further k-points): 18 s on 16 vCPUs (Intel Xeon).", "Together these used 19 vCPU-minutes.", "Of these, the runs added for a study of the band edges with spin–orbit coupling (methods run: r²SCAN, r²SCAN+SOC) used 12 vCPU-minutes.", "A calculation may also rest on runs that weren't added for it."]}}